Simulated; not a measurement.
{"property": "formation energy and charge levels of a defect in a 2D semiconductor or insulator", "host": "monolayer MoS₂ (2H)", "formula": "MoS2", "defect": "Co on a site of S", "symbol": "Co_S", "series": ["Atoms on a site of S, in monolayer MoS₂, with what is put in changing", "Monolayers with Co on the site of an anion, with the host changing"], "method": "Plane-wave PAW DFT in our DFT code, on a free-standing monolayer that repeats only in its plane, with no symmetry and no vibrations. r²SCAN+rVV10 made 70 rough relaxations in a cell of 48 sites at one k-point, from different sites, remade bonds, random moves and net spins, and from the lowest neutral shapes among 120 relaxations in the learned potential PET-MAD and in another. r²SCAN+rVV10 relaxed the lowest few at each charge in the main cell of 108 sites at Γ, and HSE06, which has no dispersion here, relaxed the lowest few of those, and each charge's shape at the next. r²SCAN+rVV10 also tried HSE06's lowest. rev-vdW-DF2 relaxed only r²SCAN+rVV10's lowest, or failing that HSE06's. Each of these three functionals has its own lattice, which is held. Forces were brought under 0.025 eV/Å. The charges from −2 to +2 were tried. The screened hybrid is a single point on HSE06's structure. It is r²SCAN with a share of exact exchange that follows the sheet's calculated screening, from 6% at short range to 100% at long range. Spin–orbit coupling is only in the values that name it, which are single points with any moment along the normal. Each listed charge's lowest state in the main cell was tested by our DFT code's search for lower electronic states. A charged cell is corrected to a lone defect by our own form of the dielectric-slab correction (after Komsa and others, Phys. Rev. X 4, 031044), with r²SCAN+rVV10's static polarisabilities and the far atoms' potentials.", "lab_check_and_known_error": "This kind missed its lab check for levels, sites and ionisation energies, and passed it for the type of doping. The levels were measured by tunnelling in Mo and W dichalcogenides on substrates, while these sheets are free, and are themselves uncertain by 0.1 to 0.35 eV. With spin–orbit shifts added, HSE06's one-electron levels missed 21 measured depths by 0.30 eV on average (14% of the gap, against a mark of 10%), mostly by being shallower, and ordered 87% of clearly different pairs rightly. Its charge transition levels missed 12 by 0.29 eV (15%), the screened hybrid's by 0.27 (14%), and both ordered only 55% rightly. HSE06 had the measured type of doping in 24 of 26 cases, and the site, shape or spin in 10 of 14, some of them measured on thicker crystals, and two hosts' ionisation energies missed by 3% on average. Before doubtful measurements were set aside those were 25 of 29, 10 of 15 and, for three hosts, 6%. No formation energy was checked against a measurement. In r²SCAN+rVV10, and mostly in Mo and W dichalcogenides, a cell about twice as large moved formation energies and levels by 0.02 eV on average (under 1% of the mean energy or gap), though a shallow carrier's can move by 0.2. In that functional VASP repeated 49 formation energies to 0.02 eV on average (0.7% of their mean size), and 99 levels to under 0.01 eV (0.3% of the gap). In 59 cases from across this kind, a search with three times the starts found an HSE06 state that was over 0.1 eV lower (4% of a typical gap) at 10 of 195 charges, by up to 0.85 eV, though at none in a Mo or W dichalcogenide.", "definitions": "A defect counts as named while its guests stay near their sites and no other atom leaves its own by most of a bond. Other defects of the same atoms, such as swaps, weren't searched in full. Charge transition levels are thermodynamic, between the lowest shapes and spins found at each charge, and include the weakly screened energy of charging a sheet in vacuum. Of the band gaps, only the screened hybrid's and G₀W₀'s have that energy too, so a level just beyond another method's edge (a negative depth) can be inside a free sheet's gap. The screened hybrid's depths can be a few tenths of an eV too large, as its gap is mostly wider than G₀W₀'s and lacks spin–orbit coupling. A substrate or a dielectric would narrow the gap, and make donors and acceptors shallower. A carrier spreads over the cell if its mean weight on the outer half of the atoms is over 60% of that on all. A charge that is only such a carrier isn't counted, and a method that doesn't hold a charge has no value for its levels. A defect that is positive at mid-gap acts as a donor, and one that is negative as an acceptor, while a neutral one may still be a deep trap. There two charges are given where a level lies within 0.1 eV, and a neutral defect's spread carrier counts as given up. The screening length is 2π times the in-plane polarisability. One-electron levels are Kohn–Sham eigenvalues above that method's valence band, aligned by the far atoms with no charge correction. They're among the ten bands on either side of the last filled one, less those that spread over the cell. Without spin or spin–orbit coupling each holds two electrons. HSE06's solid reservoirs have r²SCAN+rVV10's cells, which are scaled to its own minimum unless they hold layers, chains or molecules. In a limit that is rich in one of the host's elements, the monolayer sets the other's, and no further compound is considered. A method in which the monolayer is unstable against its elements has no such limits. Heights count from the bent sheet, and nearest atoms are in Å from the defect's middle, with z along the normal. Moments are Hirshfeld's. A small v is a vacancy.", "notes": ["The functionals differ over magnetic metals, and HSE06 suits them least, so formation energies from metallic Co are less sure, though the levels don't rest on that. In HSE06, r²SCAN+rVV10 and rev-vdW-DF2 that metal has 2.0, 1.7 and 1.6 μB, and a cohesion of 3.2, 4.9 and 5.2 eV an atom.", "Co_S(0) has opposed moments in HSE06, which favours them, so it may be a broken-symmetry stand-in for the true spin state. Its largest moment is 2.1 μB there, and 1.8 in r²SCAN+rVV10.", "Co_S(-1) is counted, in r²SCAN+rVV10 and the runs that start from it, with a net spin of 2 μB.", "At the charge +2, HSE06 didn't hold a further hole at the defect.", "In HSE06 the level to the charge -2 lies well inside the conduction band, and isn't listed."], "host_values": {"lattice_constants_Å": {"HSE06": [3.15], "r²SCAN+rVV10": [3.172], "rev-vdW-DF2": [3.17]}, "bonds_in_HSE06_Å": {"Mo–S": [2.39]}, "band_gap_eV": {"HSE06": 2.22, "screened hybrid": 2.75, "r²SCAN+rVV10": 1.77, "rev-vdW-DF2": 1.73, "r²SCAN+rVV10 with spin–orbit coupling": 1.73, "G₀W₀ from r²SCAN, on HSE06's structure": 2.49}, "valence_band_from_the_vacuum_eV": {"HSE06": -6.38, "screened hybrid": -6.66, "r²SCAN+rVV10": -6.16, "rev-vdW-DF2": -6.16, "r²SCAN+rVV10 with spin–orbit coupling": -6.12}, "static_screening_length_in_r²SCAN+rVV10_Å": 42.2, "formation_energy_eV_per_formula_unit": {"HSE06": -2.92, "r²SCAN+rVV10": -2.78, "rev-vdW-DF2": -2.68}}, "formation_energy_when_neutral_eV": {"from hcp Co and α-S": {"HSE06": 3.31, "r²SCAN+rVV10": 4.1, "rev-vdW-DF2": 4.11}, "on the two limits": "They are lower bounds, since a guest's own compounds with the host's elements may form first, which can raise them by several eV.", "Mo-rich, with Co from hcp Co": {"HSE06": 1.85, "r²SCAN+rVV10": 2.72, "rev-vdW-DF2": 2.78}, "S-rich, with Co from hcp Co": {"HSE06": 3.31, "r²SCAN+rVV10": 4.1, "rev-vdW-DF2": 4.11}}, "charge_with_the_Fermi_level_at_mid_gap": {"HSE06": "0", "screened hybrid": "0", "r²SCAN+rVV10": "0", "rev-vdW-DF2": "0"}, "charges_stable_within_the_gap": {"HSE06": [1, 0, -1], "screened hybrid": [1, 0, -1]}, "charge_transition_levels": [{"transition": "(+1/0)", "from_the_vacuum_eV": {"HSE06": -5.64, "screened hybrid": -5.62, "r²SCAN+rVV10": -5.7, "rev-vdW-DF2": -6.02, "r²SCAN+rVV10 with spin–orbit coupling": -5.7}, "above_the_valence_band_eV": {"HSE06": 0.74, "screened hybrid": 1.03, "r²SCAN+rVV10": 0.46, "rev-vdW-DF2": 0.14, "r²SCAN+rVV10 with spin–orbit coupling": 0.43}, "below_the_conduction_band_eV": {"HSE06": 1.48, "screened hybrid": 1.72, "r²SCAN+rVV10": 1.3, "rev-vdW-DF2": 1.59, "r²SCAN+rVV10 with spin–orbit coupling": 1.3}}, {"transition": "(0/-1)", "caution": "Some of these results are doubtful; see the notes after them.", "from_the_vacuum_eV": {"HSE06": -4.53, "screened hybrid": -4.47, "r²SCAN+rVV10": -4.44, "rev-vdW-DF2": -4.44, "r²SCAN+rVV10 with spin–orbit coupling": -4.44}, "above_the_valence_band_eV": {"HSE06": 1.85, "screened hybrid": 2.18, "r²SCAN+rVV10": 1.72, "rev-vdW-DF2": 1.72, "r²SCAN+rVV10 with spin–orbit coupling": 1.69}, "below_the_conduction_band_eV": {"HSE06": 0.37, "screened hybrid": 0.57, "r²SCAN+rVV10": 0.05, "rev-vdW-DF2": 0.01, "r²SCAN+rVV10 with spin–orbit coupling": 0.04}, "notes_on_the_results": {"caution": ["At the charge -1, r²SCAN+rVV10 has another shape or spin than HSE06, and rev-vdW-DF2 starts from that."]}}], "agreement_of_the_methods": "HSE06, r²SCAN+rVV10 and rev-vdW-DF2 agree on the sign of the formation energy from the elements, and span 0.80 eV, or 19% of the largest. HSE06, screened hybrid, r²SCAN+rVV10 and rev-vdW-DF2 agree on its charge at mid-gap. From the vacuum, the 4 functionals' (+1/0) levels span 0.40 eV, or 18% of HSE06's gap. From the vacuum, the 4 functionals' (0/-1) levels span 0.09 eV, or 4% of HSE06's gap.", "states": [{"charge": 1, "method": "HSE06", "net_spin_μB": 2, "structure": "One Co lies 0.37 Å outwards and 0.15 Å sideways from a site of S, with 3 Mo at 2.63 (×2) and 2.74 Å.", "largest_moments_μB": ["Co 2.10"], "Bader_charges_e": ["Co +0.37"], "one_electron_levels_in_the_gap_eV": {"HSE06": ["1.48: up, empty, 62% on Mo, 27% on S, 10% on Co", "1.51: up, empty, 63% on Mo, 27% on S, 10% on Co", "1.58 (×2): down, empty, 58% on Mo, 25% on S, 16% on Co"], "r²SCAN+rVV10 with spin–orbit coupling": ["0.96: empty", "1.05 (×2): empty", "1.09: empty", "1.45: empty", "1.56: empty"]}, "charge_correction_eV": 0.82, "nearest_atoms": ["Co 0.00 0.00 1.86", "Mo 1.66 0.96 -0.09", "Mo -1.42 0.98 -0.12", "Mo 0.13 -1.71 -0.13", "S -1.40 -2.56 1.49", "S -2.93 0.07 1.49", "S 3.20 0.07 1.50", "S 1.65 2.74 1.50", "S 1.67 -2.58 1.48", "S -1.41 2.75 1.48", "S 0.13 0.08 -1.67"], "next_states_found": [{"higher_by_eV": {"HSE06": 0.86}, "net_spin_μB": 4, "structure": "One Co lies 0.32 Å outwards and 0.83 Å sideways from a site of S, with 2 S at 2.42 Å and 4 Mo at 2.56 (×2), 3.16 and 3.34 Å."}]}, {"charge": 0, "method": "HSE06", "net_spin_μB": 1, "structure": "One Co lies 0.27 Å outwards from a site of S, with 3 Mo at 2.56 and 2.64 (×2) Å.", "largest_moments_μB": ["Co 2.11", "Mo -0.41", "Mo -0.41", "Mo -0.22", "Mo 0.05"], "Bader_charges_e": ["Co +0.36"], "one_electron_levels_in_the_gap_eV": {"HSE06": ["1.91 (×2): up, empty, 63% on Mo, 28% on S, 10% on Co", "0.24: down, filled, 57% on Mo, 26% on S, 17% on Co", "2.10: down, empty, 56% on Mo, 26% on Co, 18% on S"], "r²SCAN+rVV10 with spin–orbit coupling": ["0.26: filled", "0.36: filled", "1.38 (×2): empty", "1.52: empty"]}, "nearest_atoms": ["Co 0.00 0.00 1.76", "Mo 0.00 -1.76 -0.10", "Mo -1.60 0.94 -0.13", "Mo 1.59 0.93 -0.13", "S 1.55 -2.62 1.49", "S -1.55 -2.62 1.49", "S 1.54 2.69 1.49", "S -1.55 2.70 1.49", "S -3.09 0.03 1.49", "S 3.08 0.03 1.49", "S -0.01 0.04 -1.64"], "next_states_found": [{"higher_by_eV": {"HSE06": 0.06}, "net_spin_μB": 3, "structure": "One Co lies 0.32 Å outwards and 0.23 Å sideways from a site of S, with 3 Mo at 2.61 (×2) and 2.72 Å."}]}, {"charge": -1, "method": "HSE06", "net_spin_μB": 4, "structure": "One Co lies 0.27 Å outwards from a site of S, with 3 Mo at 2.62 (×2) and 2.65 Å.", "largest_moments_μB": ["Co 2.32", "Mo 0.52", "Mo 0.51", "Mo 0.50", "Mo -0.08", "Mo -0.07", "Mo -0.07"], "Bader_charges_e": ["Co +0.34"], "one_electron_levels_in_the_gap_eV": {"HSE06": ["1.06 (×2): up, filled, 63% on Mo, 26% on S, 11% on Co", "0.05: down, filled, 58% on Mo, 41% on S", "0.17: down, filled, 69% on Mo, 24% on S, 6% on Co"], "r²SCAN+rVV10 with spin–orbit coupling": ["0.02: filled", "0.16 (×2): filled", "0.62: filled", "0.76: filled", "1.27: filled", "1.61: empty"]}, "charge_correction_eV": 0.71, "nearest_atoms": ["Co 0.00 0.00 1.75", "Mo -1.61 0.94 -0.14", "Mo 1.56 0.94 -0.14", "Mo -0.03 -1.82 -0.14", "S 3.05 0.02 1.49", "S 1.52 -2.64 1.48", "S -3.10 0.02 1.49", "S -1.56 2.70 1.48", "S 1.51 2.70 1.48", "S -1.57 -2.65 1.48", "S -0.02 0.02 -1.66"], "next_states_found": [{"higher_by_eV": {"HSE06": 0.12}, "net_spin_μB": 2, "structure": "One Co lies 0.22 Å outwards and 0.08 Å sideways from a site of S, with 3 Mo at 2.55, 2.61 and 2.63 Å. Its moments are opposed (a broken-symmetry state), so this isn't a true gap between multiplets."}]}], "run_times": ["r²SCAN+rVV10 single point in our DFT code (48 atoms): 16 s on 4 vCPUs (AMD EPYC).", "r²SCAN+rVV10 rough relaxations of the search, up to eight in turn, in our DFT code, 18 runs (48 atoms): 107 to 2,303 s each on 4 vCPUs (AMD EPYC, Intel Xeon).", "relaxations with a learned potential, and not DFT (48 atoms): 6 s on one shared H100.", "relaxations with the learned potential PET-MAD, and not DFT (48 atoms): 145 s on 16 vCPUs (AMD EPYC).", "r²SCAN+rVV10 single point in our DFT code, 6 runs (108 atoms): 28 to 292 s each on 16 vCPUs (AMD EPYC, Intel Xeon).", "r²SCAN+rVV10 relaxation in our DFT code, 13 runs (108 atoms): 43 to 472 s each on 16 vCPUs (AMD EPYC, Intel Xeon).", "HSE06 single point in our DFT code (108 atoms): 13 s on one H200.", "HSE06 relaxation in our DFT code, 6 runs (108 atoms): 582 to 1,924 s each on 16 vCPUs (AMD EPYC, Intel Xeon).", "HSE06 relaxation in our DFT code, 6 runs (108 atoms): 18 to 66 s each on one H200.", "HSE06 search for a lower electronic state in our DFT code, 3 runs (108 atoms): 50 to 172 s each on one H200.", "r²SCAN+rVV10 search for a lower electronic state in our DFT code, 5 runs (108 atoms): 296 to 1,317 s each on 16 vCPUs (AMD EPYC, Intel Xeon).", "screened hybrid single point in our DFT code (108 atoms): 24 s on one H200.", "screened hybrid single point with a search for a lower electronic state in our DFT code, 4 runs (108 atoms): 144 to 191 s each on one H200.", "rev-vdW-DF2 single point in our DFT code (108 atoms): 21 s on 16 vCPUs (AMD EPYC).", "rev-vdW-DF2 relaxation with a search for a lower electronic state in our DFT code, 4 runs (108 atoms): 138 to 408 s each on 16 vCPUs (AMD EPYC, Intel Xeon).", "r²SCAN+rVV10 spin–orbit single point in our DFT code (108 atoms): 11 s on one H200.", "r²SCAN+rVV10 spin–orbit single point with a search for a lower electronic state in our DFT code, 4 runs (108 atoms): 34 to 97 s each on one H200.", "HSE06 search for a lower electronic state in our DFT code (108 atoms): 78 s on one H100."]}